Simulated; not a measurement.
{"formula": "La2Ni3RhSi4", "space_group": "P-4m2", "property": "magnetic ground state among collinear orders", "method": {"name": "r²SCAN", "program": "dft", "known_error": "On metals of V to Ni other than oxides and halides in our tests, it told rightly whether a magnet has a net moment or is an antiferromagnet in 82 of 96, made strong magnets' net moments 14% too large on average, and gave moments to 13 of 22 that have no magnetic order. Its competing phases and elements may have used any of our builds. Put on one zero, their energies agreed within 0.13 meV per atom in nine of ten, but about one magnetic run in fifty ended in another state."}, "notes": ["The moments are spins alone, and a site's is that within a sphere whose radius is about 0.4 of its atom's shortest bond.", "A label such as Ni1 counts that element's sites, in the structure's order.", "Plain r²SCAN's moments in the antiferromagnetic metals that we tested were about right where the measured ones are large, but 1 to 2 μB too high where those are about 2 μB or less. Plain r²SCAN also gives moments, small or large, to many metals that have no magnetic order."], "caution": "Some of these results are doubtful; see the notes after them.", "values": {"magnetic_order": "antiferromagnetic", "kind_of_order_is_decided_in_this_method": false, "net_moment_μB_per_formula_unit": 0.0, "site_moments_μB": {"Ni1": [0.37, -0.37]}, "list_of_orders": [{"order": "the ground state's order (spins opposed in all of the Ni1–Ni1 pairs at 4.07 Å and all at 9.88 Å)", "energy_meV_per_magnetic_atom": -1.4}, {"order": "spins opposed in all of the Ni1–Ni1 pairs at 4.07 Å and none at 9.88 Å", "energy_meV_per_magnetic_atom": -0.7}, {"order": "parallel spins", "energy_meV_per_magnetic_atom": 0}, {"order": "spins opposed in none of the Ni1–Ni1 pairs at 4.07 Å and all at 9.88 Å", "energy_meV_per_magnetic_atom": 0.8}]}, "structure": {"cell": {"a": 4.072, "c": 9.882}, "sites": [["La", "2g", 0, 0.5, 0.2587], ["Ni", "1a", 0, 0, 0], ["Ni", "2g", 0, 0.5, 0.6199], ["Rh", "1b", 0.5, 0.5, 0], ["Si", "1c", 0.5, 0.5, 0.5], ["Si", "1d", 0, 0, 0.5], ["Si", "2g", 0, 0.5, 0.8709]], "relaxed_in": "r²SCAN", "starting_structure": "a calculated one from the Alexandria database"}, "ground_state": {"method": "r²SCAN", "program": "dft", "energy_above_hull_meV_per_atom": 17}, "notes_on_the_results": {"notes": ["By their coarse meshes of k-points, the list's energies can be several meV off.", "The magnetic order is undecided, since the lowest states are too close to rank with confidence. One of them has a net moment of 0.5 μB per formula unit, and the values are for another. Spins are opposed in all of the Ni1–Ni1 pairs at 4.07 Å and in none at 5.76 Å. The spins form alternating (111) layers, 2.8 Å apart. DFT often gives a metal weak moments that the real one lacks, so this one's may not be real.", "This is the lowest state found from eight collinear starts. The list's distances and energies, per magnetic atom, are from rougher runs with fewer k-points, on the structure relaxed from parallel spins. With the full k-points, and relaxed only where that promised a gain, this state lies 0.6 meV per magnetic atom below parallel spins. Relaxing this order promised next to no gain, so its structure is the one to which the parallel start relaxed. The list leaves out further states, from +3.4 up. The atoms that count as magnetic here are 1/3 of the Ni."]}}